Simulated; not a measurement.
{"formula": "SrGeTeO6", "space_group": "P312", "property": "point defect", "of": {"defect": "Sr vacancy"}, "method": {"name": "r²SCAN supercell at one k-point, searched from several starting structures in PBEsol, corrected for its size, and set against HSE06's band edges", "program": "VASP 6.6.1, with our DFT code for the band edges and the permittivity, and pydefect 0.10.1 for the correction", "known_error": "This sort of defect wasn't checked systematically, but donors' levels deeper than 0.1 eV were 0.4 eV from measured ones on average, and anion vacancies' 0.6 eV; formation energies were 0.5 eV off for Schottky and Frenkel pairs, nearly all in halides, and a like calculation of neutral oxygen vacancies was 0.8 eV off."}, "notes": ["Charges from +4 to −2 were calculated, in a supercell of 72 atoms whose images lie 10.2 Å apart. There, at one mean-value k-point, away from Γ, VASP relaxed 46 defect structures with PBEsol, and then, with r²SCAN, the best at each charge that the defect held. A relaxation stops, often at its first step in the second functional, once it is predicted to gain under 4 meV more in the first or 8 meV in the second, and that gain is counted. One that runs out of steps may have up to 50 meV left. The size correction (after Kumagai and Oba) uses a static permittivity of 6.9 to 10.1 by axis.", "Only the nearest neighbours are listed, so longer bonds may be left out.", "The remaining notes are on the crystal's structure and ground state.", "The gap in r²SCAN is typically 20 to 30% too narrow, by our tests."], "caution": "Some of these results are doubtful; see the notes after them.", "values": {"stable_charges": null, "transition_levels": null, "formation_energy_with_fermi_level_at_valence_band_top_eV": null, "formation_energy_with_fermi_level_in_mid_gap_eV": null}, "structure": {"cell": {"a": 5.079, "c": 5.442}, "sites": [["Sr", "1a", 0, 0, 0], ["Ge", "1d", "1/3", "2/3", 0.5], ["Te", "1f", "2/3", "1/3", 0.5], ["O", "6l", 0.004, 0.3823, 0.6977]], "relaxed_in": "r²SCAN", "starting_structure": "a measured one from the Crystallography Open Database"}, "ground_state": {"method": "r²SCAN", "program": "our DFT code", "energy_above_hull_meV_per_atom": 0, "magnetic_order": "none"}, "notes_on_the_results": {"notes": ["The band edges are HSE06's, by our DFT code, 5.1 eV apart. Aligned by the mean electrostatic potential, HSE06's valence-band top lies 0.84 eV below r²SCAN's, and its conduction-band bottom 0.33 eV above r²SCAN's, whose gap is 3.96 eV with the supercell's settings. These values leave out spin–orbit coupling, which hardly changes the ground state's gap. Unless it is said below, a deep level stays put while those edges move, so its depth changes by that edge's shift.", "The defect's levels aren't settled, since at a charge of +2 a run didn't finish or didn't settle.", "The study goes on without counting those runs of the defect, so none of the numbers below is settled. That leaves no calculated state at a charge of +2, though one there may be stable. It may lie far lower, so any formation energy below may be far too high, and any charge beyond those that were calculated is a guess. As the Fermi level rises through the gap, the defect's charge goes from +4 to +3, then −1, then −2. (+4/+3) lies 0.18 eV above the valence-band top and 4.95 eV below the conduction-band bottom. (+3/−1) isn't settled: at a charge of +2, a state that holds its electron may be missing. Whatever that state's energy, the charges +3 and +1 cross 1.82 eV above the valence-band top and 3.31 eV below the conduction-band bottom. (−1/−2) lies 1.82 eV above the valence-band top and 3.31 eV below the conduction-band bottom: its hole traps itself on a single O (one with 1 Ge and 1 Te neighbours). That comes from the closed shell's own orbital, counted from the band edge, which avoids the self-interaction that spreads such a carrier. This level moves with that edge, so HSE06's shift is no part of its depth.", "At a charge of −2, its 6 nearest O (at first 2.54 Å away) move about 0.05 Å outwards. At a charge of +3, with one unpaired electron and 84% of the atoms' spin on two O, one O atom nearby moves 2.8 Å, into the empty site, and then has 1 O at 1.20 Å, while one other O atom moves 1.4 Å towards the site. At a charge of +4, one O atom nearby moves 2.9 Å, into the empty site, and then has 1 O at 1.21 Å. At a charge of −1 the defect has the trapped hole. 83% of its orbital is on one O. The O's bond to Ge, of 1.88 Å, lengthens by 0.15 Å, and its bond to Te, of 1.90 Å, lengthens by 0.13 Å.", "Formation energy, not settled: 3.77 eV with the Fermi level in mid-gap (1.00 eV at the valence-band top and −1.36 eV at the conduction-band bottom), under the conditions of growth that favour the defect most, with a chemical potential, counted from the element at 0 K, of −6.87 eV for Sr, in equilibrium with O₂ gas at 1000 K and 1 bar, solid GeO₂ from the Materials Project and solid Ge(TeO₃)₂ from the Materials Project. Under the conditions that favour it least, it costs 1.48 eV more. Where the energy is below zero, the defect would form until it had moved the Fermi level.", "At a charge of −1 the defect can capture an electron from the conduction-band bottom, which frees 3.31 eV. Its luminescence isn't settled, since its levels aren't, so these numbers are only for information. The atoms then move, by 2.3 amu^½ Å in mass-weighted distance, and give 1.33 eV to phonons, so the emission peaks at 1.98 eV. Of that relaxation, 0.39 eV is the correction for the cell's size, mostly for the ions' polarisation beyond it. The motion and its forces are only those within the cell. By the forces that set off that motion, the phonons' mean energy is 62 meV, and so the Huang–Rhys factor is 21. That makes the band 0.67 eV wide at half its height in the cold, and 0.74 eV at 300 K. The two states' parabolas cross 0.74 eV up, which is the classical barrier to capture without light. Any error in HSE06's gap passes into these energies.", "At a charge of 0 or above, the vacancy's holes can bond the anions around it in many ways. So further starting structures brought those anions together, or moved one towards the empty site. The most promising new structures, if any, were also relaxed in r²SCAN, and count where it finds them clearly lower. A still lower one isn't ruled out. That near the valence-band top, and at so high a charge, (+4/+3) may not lie in the gap at all, given the error of the correction for the cell's size.", "These further numbers aren't settled. By r²SCAN's own states, at +4, +3, +1, 0, −1 and −2, without the trapped one, (+3/−2) lies 1.55 eV above the valence-band top."]}, "run_times": {"this_property": ["Our DFT code, r²SCAN single point (9 atoms, 81 k-points): 11 s on 4 vCPUs (AMD EPYC).", "Our DFT code, HSE06 single point with band energies (9 atoms, 4×4×4 k-mesh, bands at 1 k-point): 19 s on 16 vCPUs (AMD EPYC).", "Our DFT code, r²SCAN single point with band energies (9 atoms, 6×6×6 k-mesh, bands at 4 k-points): 11 s on 4 vCPUs (AMD EPYC).", "Our DFT code, r²SCAN DFPT Γ-point phonons, permittivity and Born charges with their ground state (9 atoms, 81 k-points, further k-points of its own for the field's response): 14 s on 16 vCPUs (AMD EPYC).", "pydefect, finite-size charge corrections, 54 runs: 2 to 4 s each on 4 vCPUs, summing to 2.1 min.", "Its runs, timed or not, include those on the perfect crystal, and any on an element, but not those behind its hull of competing phases."]}}